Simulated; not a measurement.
{"formula": "K9Eu3Si12O32F2", "space_group": "P-1", "property": "magnetic ground state among collinear orders", "method": {"name": "r²SCAN", "program": "dft", "known_error": "On compounds whose moments are Eu's in our tests, it told rightly whether a magnet has a net moment or is an antiferromagnet in 40 of 65, gave a net moment to 25 of the 51 antiferromagnets, and gave moments to all 6 that have no magnetic order. Its competing phases and elements may have used any of our builds. Put on one zero, their energies agreed within 0.13 meV per atom in nine of ten, but about one magnetic run in fifty ended in another state."}, "notes": ["The moments are spins alone, and a site's is that within a sphere whose radius is about 0.4 of its atom's shortest bond.", "A label such as Eu1 counts that element's sites, in the structure's order.", "r²SCAN puts Eu's filled 4f levels too high, which narrows the gap of a compound of divalent Eu or closes it, and its volume can be 5% too small. It also binds trivalent Eu too weakly, by about 0.6 eV for each Eu atom beyond its usual error, in our test against measurement.", "Beside the open 4f shell of trivalent Ce, Eu or Yb, the gap in r²SCAN usually opens at the 4f levels, and was 4 to 8 times too narrow in our tests on five oxides."], "caution": "Some of these results are doubtful; see the notes after them.", "structure": {"cell": {"a": 6.902, "b": 11.407, "c": 11.489, "alpha": 87.64, "beta": 89.81, "gamma": 80.11}, "sites": [["K", "1a", 0, 0, 0], ["K", "2i", 0.2285, 0.3855, 0.9817], ["K", "2i", 0.3265, 0.1939, 0.2217], ["K", "2i", 0.3314, 0.1515, 0.7864], ["K", "2i", 0.485, 0.6702, 0.4883], ["Eu", "1f", 0.5, 0, 0.5], ["Eu", "2i", 0.0144, 0.5138, 0.6648], ["Si", "2i", 0.0507, 0.2316, 0.5113], ["Si", "2i", 0.1559, 0.9112, 0.3026], ["Si", "2i", 0.1644, 0.8623, 0.6907], ["Si", "2i", 0.1905, 0.6962, 0.1608], ["Si", "2i", 0.2197, 0.6653, 0.8832], ["Si", "2i", 0.4825, 0.4852, 0.2589], ["O", "2i", 0.0007, 0.6502, 0.2104], ["O", "2i", 0.011, 0.7912, 0.6255], ["O", "2i", 0.0255, 0.3742, 0.5174], ["O", "2i", 0.0455, 0.9933, 0.7254], ["O", "2i", 0.0459, 0.6014, 0.8434], ["O", "2i", 0.1172, 0.8173, 0.4069], ["O", "2i", 0.1895, 0.8375, 0.1822], ["O", "2i", 0.2144, 0.6848, 0.0214], ["O", "2i", 0.2189, 0.7958, 0.8186], ["O", "2i", 0.266, 0.1624, 0.5429], ["O", "2i", 0.311, 0.422, 0.3124], ["O", "2i", 0.3413, 0.5144, 0.6512], ["O", "2i", 0.3414, 0.9705, 0.3286], ["O", "2i", 0.3579, 0.8712, 0.6195], ["O", "2i", 0.3987, 0.6259, 0.2182], ["O", "2i", 0.437, 0.5827, 0.8618], ["F", "2i", 0.2448, 0.1586, 0.0044]], "relaxed_in": "r²SCAN", "starting_structure": "a measured one from the Crystallography Open Database"}, "values": {"magnetic_order": "ferrimagnetic", "kind_of_order_is_decided_in_this_method": false, "net_moment_μB_per_formula_unit": 6.0, "magnetisation_T": 0.079, "site_moments_μB": {"Eu1": 5.93, "Eu2": [5.91, -5.91]}, "list_of_orders": [{"order": "spins opposed in all of the Eu2–Eu2 pairs at 3.82 Å, none of the Eu1–Eu2 pairs at 6.27 Å and none of the Eu2–Eu2 pairs at 7.70 Å", "energy_meV_per_magnetic_atom": -0.1}, {"order": "spins opposed in all of the Eu2–Eu2 pairs at 3.82 Å, none of the Eu1–Eu2 pairs at 6.27 Å and all of the Eu2–Eu2 pairs at 7.70 Å", "energy_meV_per_magnetic_atom": -0.1}, {"order": "spins opposed in all of the Eu2–Eu2 pairs at 3.82 Å, all of the Eu1–Eu2 pairs at 6.27 Å and none of the Eu2–Eu2 pairs at 7.70 Å", "energy_meV_per_magnetic_atom": -0.1}, {"order": "the ground state's order (spins opposed in all of the Eu2–Eu2 pairs at 3.82 Å, half of the Eu1–Eu2 pairs at 6.27 Å and all of the Eu2–Eu2 pairs at 7.70 Å)", "energy_meV_per_magnetic_atom": -0.1}, {"order": "parallel spins", "energy_meV_per_magnetic_atom": 0}]}, "ground_state": {"method": "r²SCAN", "program": "dft", "energy_above_hull_meV_per_atom": 0}, "notes_on_the_results": {"notes": ["By their coarse meshes of k-points, the list's energies can be several meV off.", "The lowest orders that were compared lie within 1 meV per magnetic atom of each other, so in this method the crystal would order only below about 10 K, if at all, unless other pairs of spins couple more strongly.", "Its Eu has a moment of about 6 μB, which marks it as trivalent, or nearly so. The real trivalent ion has no moment in its ground state, since its orbital moment, which is left out here, cancels its spin. r²SCAN also puts its one empty majority-spin 4f level at or just above the Fermi level, which closes any real gap or makes it far too narrow.", "The magnetic order is undecided, since the lowest states are too close to rank with confidence. One of them has opposed spins and no net moment, and the values are for another. Spins are opposed in all of the Eu2–Eu2 pairs at 3.82 Å.", "This is the lowest state found from 18 collinear starts. The list's distances and energies, per Eu, are from rougher runs with fewer k-points, on the structure relaxed from parallel spins. With the full k-points, and relaxed only where that promised a gain, this state lies 0.1 meV per Eu below parallel spins. Relaxing this order promised next to no gain, so its structure is the one to which the parallel start relaxed. In the rougher runs, an opposed order at +0.2 meV per Eu has a gap in r²SCAN that is 0.06 eV wider than parallel spins'. The list leaves out further states, from −0.1 up."]}}